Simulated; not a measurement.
{"formula": "Sr2Ca3Sb4", "space_group": "P2_1/c", "property": "Mössbauer parameters", "of": {"nucleus": "121Sb"}, "method": {"name": "r²SCAN+rVV10", "program": "dft", "known_error": "In our tests its isomer shifts missed 16 measured ones by 0.5 mm/s on average, and its quadrupole couplings missed 83 measured ones of various elements, three of them Sb's, by 10% in the median."}, "notes": ["The parameters are for atoms at rest. Velocities are for the γ ray of 37.13 keV. The coupling is eQVzz, for the ground level's tabulated quadrupole moment Q of −543 mb (Stone, IAEA, INDC(NDS)-0833, 2021). A site's number counts its element's sites in the structure's order.", "The isomer shift is against InSb, from the density at the nucleus by a straight line that is fitted to the measured shifts of 16 sites. In our tests that line put InSb itself at +0.47 mm/s, and not at zero. How well it ranks similar crystals hasn't been tested.", "Spin–orbit coupling is left out, which can move the gradients at and beside Sb. In our tests it moved some heavy elements' by next to nothing, and Bi's in Bi₂Se₃ by over half."], "caution": "The crystal's structure or ground state is in some doubt; see the notes after the results.", "values": {"sites": {"Sb1": {"isomer_shift_mm_per_s": 0.75, "quadrupole_coupling_mm_per_s": -20.03, "Vzz_1e21_V_per_m2": 45.7, "asymmetry": 0.15, "Vzz_axis": "towards a neighbouring Sb"}, "Sb2": {"isomer_shift_mm_per_s": 1.48, "quadrupole_coupling_mm_per_s": -2.66, "Vzz_1e21_V_per_m2": 6.08, "asymmetry": 0.64, "Vzz_axis": "at 83° to its shortest bond (to Ca)"}}, "mean_isomer_shift_mm_per_s": 1.11}, "structure": {"cell": {"a": 8.905, "b": 8.387, "c": 8.32, "beta": 112.99}, "sites": [["Sr", "4e", 0.3175, 0.186, 0.4519], ["Ca", "2a", 0, 0, 0], ["Ca", "4e", 0.277, 0.6522, 0.2826], ["Sb", "4e", 0.0053, 0.1234, 0.623], ["Sb", "4e", 0.4012, 0.5405, 0.6766]], "relaxed_in": "r²SCAN+rVV10", "starting_structure": "a guess, made by putting other elements into another crystal's structure, and relaxing or resizing it with learned potentials"}, "ground_state": {"method": "r²SCAN+rVV10", "program": "dft", "energy_above_hull_meV_per_atom": 0, "magnetic_order": "none"}, "notes_on_the_results": {"notes": ["By Löwdin's projections, Sb1's valence shell holds 1.57 s and 3.90 p electrons, of which the p orbital along the axis of Vzz holds 0.95 electrons, and the two across it 1.47 each on average; Sb2's valence shell holds 1.51 s and 4.15 p electrons, of which the p orbital along the axis of Vzz holds 1.37 electrons, and the two across it 1.39 each on average. These counts move charge from anions to cations, so they compare only between sites with like neighbours, and to about 0.03 electron. In our tests such counts followed large changes of a gradient, but not always those of about 10%. In a few test crystals an s electron was worth about −19 mm/s of shift, and a p electron +1.", "The remaining notes are on the crystal's structure and ground state.", "In r²SCAN+rVV10, a gap as narrow as this crystal's is often half the real one, or less."]}, "run_times": {"this_property": ["r²SCAN+rVV10 single point with electric field gradients (18 atoms, 72 k-points): 22 s on 16 vCPUs (AMD EPYC).", "r²SCAN+rVV10 single point (18 atoms, 72 k-points): 21 s on 16 vCPUs (AMD EPYC).", "Together these used 11 vCPU-minutes."]}}